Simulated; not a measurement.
{"material": "amorphous Y₀.₈Si₀.₂O₁.₆ on GaN", "family": "amorphous insulators on GaN and silicon carbide", "design": {"channel": "GaN", "host": "Y", "guest": "Si", "share": 0.2, "nitrogen": 0}, "what": "band alignment of amorphous Y₀.₈Si₀.₂O₁.₆ on GaN(0001)", "method": "The line-up is the mean of 10 stacks in r²SCAN, and the insulator's edges are the median of 6 vibrating cells in dielectric-dependent PBE0. All were quenched with the learned potential PET-MAD. The channel's edges are HSE06's, with spin–orbit coupling. The code is our DFT code, but for the channel's lattice and spin–orbit shift and the permittivity, which are VASP's. The interfaces are abrupt, with no interlayer. A stack has a gap if r²SCAN gives it over 0.3 eV at its one k-point. The others are averaged in, and the barriers are unsound if they are the majority. The optical permittivity is from r²SCAN in VASP.", "check_against_measurements": {"summary": "Barriers for holes were compared with 18 photoemission values from three groups, mostly of simple oxides on GaN. A change of insulator within one group's values was 0.63 eV off, against 1.03 eV for predicting no change, but among the metal oxides alone it was hardly better than predicting no change. Barriers for electrons failed the same check (1.6 eV off, no better than no change), and oxynitrides, the interface's own dipole and the other properties are unchecked.", "properties": {"barrier for holes": {"bar": "missed, with an error in a change of 0.63 eV, where 0.5 was allowed and predicting no change gives 1.03", "least_change_taken_as_resolved": "0.65 eV"}}, "failed": {"barrier for electrons": "an error in a change of 1.63 eV, against a bar of 0.50 and 1.60 for predicting no change"}}, "known_limit": "Against 12 measured cases on GaN and SiC, ten of this method's conduction edges were within about 0.8 eV, as often high as low. MgO's was about 3 eV too low, and that of an oxide of Al and Ti 1.5 eV too high. So a change in the barrier for electrons between insulators was no better than predicting none.", "caveats": ["By our own rule, a cell is partly crystallised if its cations' strongest Bragg peak is over half a perfect crystal's. Glassy ones have 0.15 to 0.4 of it, and some lie between.", "The hybrid's gaps of these glasses can miss those of real films by about 2 eV either way. Silica's is 9.9 eV against a measured 8.9 (Afanas'ev and Stesmans, 2000), and MgO's barriers on GaN are 2.3 eV for holes and 0.1 for electrons, against a measured 1.2 and 2.8 (Supardan and colleagues, 2019)."], "percent_of_stacks_with_a_gap": 100.0, "channel_gap_ev": 3.154, "values": {"electron_barrier_ev": 2.175, "hole_barrier_ev": 0.941, "insulator_gap_ev": 6.271, "density_g_cm3": 4.62, "optical_permittivity": 3.504}, "standard_errors_of_sampling": {"electron_barrier_ev": 0.214, "hole_barrier_ev": 0.192, "insulator_gap_ev": 0.09, "density_g_cm3": 0.052, "optical_permittivity": 0.036}, "partly_crystallised_but_counted_with_the_rest": {"stacks": "0 of 10", "cells_of_the_glass": "0 of 6"}, "definitions": "The barrier for holes is the channel's valence edge less the insulator's, and that for electrons is the insulator's conduction edge less the channel's. By our own rule, the glass's valence edge passes over one filled level for every 20 anions, which in oxides usually puts it 0.2 to 0.7 eV under the highest, and with nitrogen can put it further. Its conduction edge passes over up to as many empty levels that are spread over fewer than ten atoms.", "run_times": ["r²SCAN and HSE06 on the channel's crystal in our DFT code (4 atoms): 11 s on 16 vCPUs (Intel Xeon).", "melt, quench and vibrations of the glass with PET-MAD, 6 runs (104 atoms): 2,905 to 3,006 s each on 4 vCPUs (AMD EPYC).", "r²SCAN relaxation of the glass in our DFT code, 6 runs (104 atoms): 149 to 583 s each on 16 vCPUs (AMD EPYC, Intel Xeon).", "levels of the glass in our DFT code, once with HSE06 and twice with dielectric-dependent PBE0, 6 runs (104 atoms): 224 to 432 s each on 16 vCPUs (AMD EPYC, Intel Xeon).", "melt and quench of the insulator on the channel with PET-MAD, 10 runs (281 atoms): 1,035 to 2,093 s each on 16 vCPUs (AMD EPYC).", "r²SCAN relaxation of the stack in our DFT code, 10 runs (371 atoms): 319 to 1,442 s each on 16 vCPUs (AMD EPYC, Intel Xeon)."]}